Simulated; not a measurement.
{"formula": "Zr3Ni2Pd2Sb4", "space_group": "Pm", "property": "relaxed structure and formation energy", "method": {"name": "r²SCAN", "program": "dft", "known_error": "On compounds other than oxides and halides in our tests, it missed measured formation enthalpies by 0.06 eV per atom and volumes by 1.6% on average. Its competing phases and elements may have used any of our builds. Put on one zero, their energies agreed within 0.13 meV per atom in nine of ten, but about one magnetic run in fifty ended in another state."}, "notes": ["A learned potential took the relaxation's first steps, and DFT finished it. No distortion of lower symmetry was looked for, except any that an order of spins or orbitals brings, so the crystal may be unstable against one.", "The values with spin–orbit coupling rest on a further run, with no atom moved. All the others leave it out.", "The hull is built from a list of measured and predicted phases of these elements, in the same method. Most of those were relaxed by a learned potential and then loosely by DFT, which in a few left the potential's cell as it was.", "In our tests the cohesive energies of 22 transition metals missed by 0.4 eV per atom on average, and a compound carries its elements' errors in proportion.", "The states at the Fermi level are averaged over about 0.1 eV.", "A label such as Zr1 counts that element's sites, in the structure's order.", "Our list of phases has no other structure of this formula, so none was compared."], "structure": {"cell": {"a": 6.915, "b": 4.145, "c": 7.688, "beta": 90.27}, "sites": [["Zr", "1a", 0, 0, 0], ["Zr", "1a", 0.477, 0, 0.9081], ["Zr", "1b", 0.5398, 0.5, 0.4968], ["Ni", "1a", 0.4023, 0, 0.2594], ["Ni", "1b", 0.623, 0.5, 0.1438], ["Pd", "1a", 0.8624, 0, 0.6337], ["Pd", "1b", 0.1738, 0.5, 0.7726], ["Sb", "1a", 0.2512, 0, 0.5667], ["Sb", "1a", 0.7736, 0, 0.3017], ["Sb", "1b", 0.2551, 0.5, 0.128], ["Sb", "1b", 0.7614, 0.5, 0.8313]], "relaxed_in": "r²SCAN", "before_relaxation": {"source": "a calculated one from the Open Quantum Materials Database", "space_group": "Pm", "cell": {"a": 6.91, "b": 4.16, "c": 7.782, "beta": 90.4}, "sites": [["Zr", "1a", 0, 0, 0], ["Zr", "1a", 0.4773, 0, 0.9018], ["Zr", "1b", 0.5422, 0.5, 0.4979], ["Ni", "1a", 0.4048, 0, 0.2569], ["Ni", "1b", 0.6306, 0.5, 0.1433], ["Pd", "1a", 0.8626, 0, 0.6343], ["Pd", "1b", 0.1746, 0.5, 0.7682], ["Sb", "1a", 0.2508, 0, 0.5619], ["Sb", "1a", 0.7798, 0, 0.3032], ["Sb", "1b", 0.2584, 0.5, 0.1234], ["Sb", "1b", 0.7626, 0.5, 0.8312]]}}, "values": {"formation_energy_eV_per_atom": -0.674, "energy_above_hull_meV_per_atom": 108, "cohesive_energy_eV_per_atom": 4.74, "band_gap_eV": 0.0, "states_at_fermi_level_per_eV_per_atom": 0.29, "unenhanced_sommerfeld_coefficient_mJ_per_K2_per_mol_of_atoms": 0.68, "density_g_per_cm3": 8.22, "volume_Å3_per_atom": 20.03, "magnetic_order": "none", "formation_energy_with_spin_orbit_eV_per_atom": -0.67, "band_gap_with_spin_orbit_eV": 0.0, "states_at_fermi_level_with_spin_orbit_per_eV_per_atom": 0.29, "dimensions_of_bonding": 3, "is_polar": true, "nearest_neighbours_Å": {"Ni–Sb": 2.52, "Pd–Sb": 2.62, "Zr–Ni": 2.75, "Zr–Sb": 2.8}, "neighbours": {"Zr1": "5 Sb (1 at 2.80, 2 at 2.89 and 2 at 2.95 Å), 3 Pd at 2.97 Å, 2 Zr at 3.38 and 3.68 Å and 3 Ni (1 at 3.41 and 2 at 3.51 Å)", "Zr2": "3 Ni (1 at 2.75 and 2 at 2.93 Å), 5 Sb (2 at 2.92, 1 at 3.05 and 2 at 3.09 Å), 3 Pd (2 at 3.12 and 1 at 3.41 Å) and 2 Zr at 3.38 and 3.68 Å [1 more Sb at 3.65 Å]", "Zr3": "3 Ni (1 at 2.78 and 2 at 2.92 Å), 5 Sb (2 at 2.93, 1 at 2.99 and 2 at 3.03 Å) and 3 Pd (2 at 3.22 and 1 at 3.31 Å)", "Ni1": "4 Sb (2 at 2.52 and 2 at 2.59 Å), 2 Ni at 2.73 Å and 3 Zr (1 at 2.75 and 2 at 2.92 Å)", "Ni2": "4 Sb (1 at 2.55, 1 at 2.59 and 2 at 2.62 Å), 2 Ni at 2.73 Å and 3 Zr (1 at 2.78 and 2 at 2.93 Å)", "Pd1": "4 Sb (1 at 2.62, 2 at 2.67 and 1 at 2.74 Å), 4 Zr (1 at 2.97, 2 at 3.22 and 1 at 3.41 Å) and 2 Pd at 3.17 Å", "Pd2": "4 Sb (2 at 2.66, 1 at 2.79 and 1 at 2.89 Å), 5 Zr (2 at 2.97, 2 at 3.12 and 1 at 3.31 Å) and 2 Pd at 3.17 Å", "Sb1": "1 Ni at 2.59 Å, 3 Pd (2 at 2.66 and 1 at 2.74 Å) and 3 Zr (2 at 2.93 and 1 at 3.05 Å)", "Sb2": "3 Ni (1 at 2.59 and 2 at 2.62 Å), 1 Pd at 2.62 Å and 3 Zr (1 at 2.80 and 2 at 3.03 Å)", "Sb3": "3 Ni (2 at 2.52 and 1 at 2.55 Å), 1 Pd at 2.79 Å and 4 Zr (2 at 2.89 and 2 at 3.09 Å)", "Sb4": "1 Ni at 2.59 Å, 3 Pd (2 at 2.67 and 1 at 2.89 Å) and 5 Zr (2 at 2.92, 2 at 2.95 and 1 at 2.99 Å)"}, "shortest_distances_of_other_pairs_Å": {"Sb–Sb": 3.87}, "lowest_mixture_of_other_formulas": [{"formula": "Zr3Ni4Sb4", "space_group": "I-42m", "share_of_atoms": 0.5, "formation_energy_eV_per_atom": -0.731, "structure_is_from": "OQMD"}, {"formula": "Zr3Pd4Sb4", "space_group": "I-42m", "share_of_atoms": 0.5, "formation_energy_eV_per_atom": -0.832, "structure_is_from": "OQMD"}], "energy_above_that_mixture_meV_per_atom": 108}, "notes_on_the_results": {"notes": ["The formation energy is relative to ω-Zr (lower in r²SCAN than its usual form), ferromagnetic fcc Ni, fcc Pd (ferromagnetic in r²SCAN, unlike the real metal; the moments lower that metal by about 10 meV per Pd atom) and rhombohedral Sb.", "No lower state came from starting with parallel or opposed spins.", "It has no gap, as the valence and conduction bands overlap, by at least 0.36 eV.", "With spin–orbit coupling it has no gap, as the valence and conduction bands overlap by at least 0.35 eV. Without it there is none, as they overlap by at least 0.36 eV. The two overlaps come from different k-points, so a change in them needn't all be the coupling's."]}, "run_times": {"relaxation_and_ground_state": ["The learned potential PET-OMat, first guess at the structure, which DFT may not use (11 atoms): 10 s on 4 vCPUs (AMD EPYC).", "r²SCAN single point, 4 runs (11 atoms): from 25 s (192 k-points, light settings) to 44 s (48 k-points, spin-polarised) on 4 vCPUs (AMD EPYC), summing to 2.0 min.", "r²SCAN single point, 9 runs: from 15 s (11 atoms, 168 k-points, spin-polarised, light settings) to 44 s (22 atoms, 96 k-points, spin-polarised, light settings) on 16 vCPUs, summing to 4.2 min.", "r²SCAN relaxation (11 atoms, 180 k-points, 7 steps): 36 s on 16 vCPUs (AMD EPYC).", "r²SCAN single point with band energies, 2 runs (11 atoms, 210 k-points): 16 s (bands at 29 k-points) and 36 s (bands at 294 k-points) on 16 vCPUs (AMD EPYC).", "r²SCAN single point with band energies (11 atoms, 210 k-points, bands at 10 k-points): 40 s on 4 vCPUs (AMD EPYC).", "r²SCAN single point with density of states (11 atoms, 105 k-points, 840-point k-mesh for the density of states): 24 s on 16 vCPUs (AMD EPYC).", "r²SCAN+SOC single point with density of states (11 atoms, 105 k-points, 840-point k-mesh for the density of states): 1.8 min on 16 vCPUs (AMD EPYC).", "r²SCAN+SOC single point with band energies (11 atoms, 105 k-points, bands at 13 k-points): 32 s on 16 vCPUs (AMD EPYC).", "Together these used 2.4 vCPU-hours."]}}